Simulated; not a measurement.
{"series": "Ions by the loss of X from CBrX, in the gas", "what_changes": "the ligand X", "about": "These values are gathered from the members' own records, and the series may have further members that aren't given here. A pair of members is compared in the methods that have both. The methods disagree on it if two put it in opposite orders, each by more than any stated margin, and it's otherwise too close to tell if one is within that margin. Signs are counted likewise. A percentage is null where the mean size is within the margin. Agreement between methods doesn't show that they're right.", "quantities": [{"quantity": "the threshold at 0 K of dissociative attachment, with the electron on what is lost, in eV", "methods_and_checks": ["A threshold is the least energy that an electron has to bring for the parts at rest, with no barrier or resonance calculated, and a negative one means that the step gives out energy. Single points in PySCF, in a triple-zeta basis with diffuse functions (quadruple zeta for CCSD(T)), on ωB97X-D3(BJ) structures, with a shared spin–orbit shift and, unless the value is vertical, zero-point energy. A member may never have been made. Each ion has the lowest form that any start reached. Other isomers weren't searched for, and may lie lower. Thresholds of attachment aren't checked against measurements."], "members": [{"member": "e⁻ + CHBr → CBr + H⁻ (X = H)", "note": "The methods disagree on the spin of CHBr: the triplet is lower in PBE0-D3(BJ), by up to 0.05 eV. The relaxed CHBr is taken as the singlet in every method. In the reference determinant of CCSD(T), CHBr is a mixture of spins (⟨S²⟩ is 0.43, against 0.00 for a pure singlet), which makes CCSD(T) less sure.", "ωB97M-V": 2.69, "PBE0-D3(BJ)": 2.71, "r²SCAN-D4": 2.74, "B2GP-PLYP-D3(BJ)": 2.81, "CCSD(T)": 2.65}, {"member": "e⁻ + CFBr → CBr + F⁻ (X = F)", "ωB97M-V": 1.74, "PBE0-D3(BJ)": 1.72, "r²SCAN-D4": 1.71, "B2GP-PLYP-D3(BJ)": 1.53, "CCSD(T)": 1.59}, {"member": "e⁻ + CClBr → CBr + Cl⁻ (X = Cl)", "ωB97M-V": -0.16, "PBE0-D3(BJ)": -0.09, "r²SCAN-D4": -0.15, "B2GP-PLYP-D3(BJ)": -0.22, "CCSD(T)": -0.19}, {"member": "e⁻ + CBr2 → CBr + Br⁻ (X = Br)", "ωB97M-V": -0.6, "PBE0-D3(BJ)": -0.51, "r²SCAN-D4": -0.55, "B2GP-PLYP-D3(BJ)": -0.61, "CCSD(T)": -0.62}, {"member": "e⁻ + CBrI → CBr + I⁻ (X = I)", "ωB97M-V": -1.01, "PBE0-D3(BJ)": -0.88, "r²SCAN-D4": -0.91, "B2GP-PLYP-D3(BJ)": -0.92, "CCSD(T)": -0.95}], "agreement": {"margin": 0.05, "all methods": {"on_each_member's_sign": {"agree": 5, "disagree": 0}, "on_each_pair's_order": {"agree": 10, "disagree": 0}}, "PBE0-D3(BJ) against ωB97M-V": {"on_each_member's_sign": {"agree": 5, "disagree": 0}, "on_each_pair's_order": {"agree": 10, "disagree": 0}, "mean_difference": 0.058, "mean_absolute_difference_as_percent_of_the_mean_size": 5.3, "mean_absolute_difference_in_changes_between_members_as_percent_of_their_mean_size": 3.8}, "r²SCAN-D4 against ωB97M-V": {"on_each_member's_sign": {"agree": 5, "disagree": 0}, "on_each_pair's_order": {"agree": 10, "disagree": 0}, "mean_difference": 0.036, "mean_absolute_difference_as_percent_of_the_mean_size": 3.9, "mean_absolute_difference_in_changes_between_members_as_percent_of_their_mean_size": 3.1}, "B2GP-PLYP-D3(BJ) against ωB97M-V": {"on_each_member's_sign": {"agree": 5, "disagree": 0}, "on_each_pair's_order": {"agree": 10, "disagree": 0}, "mean_difference": -0.014, "mean_absolute_difference_as_percent_of_the_mean_size": 7.9, "mean_absolute_difference_in_changes_between_members_as_percent_of_their_mean_size": 8.3}, "CCSD(T) against ωB97M-V": {"on_each_member's_sign": {"agree": 5, "disagree": 0}, "on_each_pair's_order": {"agree": 10, "disagree": 0}, "mean_difference": -0.036, "mean_absolute_difference_as_percent_of_the_mean_size": 4.8, "mean_absolute_difference_in_changes_between_members_as_percent_of_their_mean_size": 4.5}}}, {"quantity": "the threshold at 0 K of dissociative ionisation, in eV", "methods_and_checks": ["A threshold is the least energy that an electron has to bring for the parts at rest, with no barrier or resonance calculated, and a negative one means that the step gives out energy. Single points in PySCF, in a triple-zeta basis with diffuse functions (quadruple zeta for CCSD(T)), on ωB97X-D3(BJ) structures, with a shared spin–orbit shift and, unless the value is vertical, zero-point energy. A member may never have been made. Each ion has the lowest form that any start reached. Other isomers weren't searched for, and may lie lower. The check that follows covers only the members that are marked as within it. On 16 measured thresholds of dissociative ionisation (of halomethanes, three hydrides and three carbonyls), ωB97M-V is off by a mean of 0.25 eV (2.1%), which passes the limit of 3% that was set beforehand, as do its trends."], "members": [{"member": "e⁻ + CHBr → CBr⁺ + H + 2 e⁻ (X = H)", "note": "It's within the check. The methods disagree on the spin of CHBr: the triplet is lower in PBE0-D3(BJ), by up to 0.05 eV. The relaxed CHBr is taken as the singlet in every method. In the reference determinant of CCSD(T), CHBr is a mixture of spins (⟨S²⟩ is 0.43, against 0.00 for a pure singlet), which makes CCSD(T) less sure.", "ωB97M-V": 12.14, "PBE0-D3(BJ)": 12.21, "r²SCAN-D4": 12.35, "B2GP-PLYP-D3(BJ)": 12.04, "CCSD(T)": 12.0}, {"member": "e⁻ + CFBr → CBr⁺ + F + 2 e⁻ (X = F)", "note": "It's within the check.", "ωB97M-V": 13.76, "PBE0-D3(BJ)": 13.86, "r²SCAN-D4": 13.93, "B2GP-PLYP-D3(BJ)": 13.6, "CCSD(T)": 13.57}, {"member": "e⁻ + CClBr → CBr⁺ + Cl + 2 e⁻ (X = Cl)", "note": "It's within the check.", "ωB97M-V": 12.11, "PBE0-D3(BJ)": 12.34, "r²SCAN-D4": 12.36, "B2GP-PLYP-D3(BJ)": 12.01, "CCSD(T)": 11.96}, {"member": "e⁻ + CBr2 → CBr⁺ + Br + 2 e⁻ (X = Br)", "note": "It's within the check.", "ωB97M-V": 11.32, "PBE0-D3(BJ)": 11.67, "r²SCAN-D4": 11.71, "B2GP-PLYP-D3(BJ)": 11.34, "CCSD(T)": 11.27}, {"member": "e⁻ + CBrI → CBr⁺ + I + 2 e⁻ (X = I)", "note": "It's within the check.", "ωB97M-V": 10.6, "PBE0-D3(BJ)": 11.01, "r²SCAN-D4": 11.03, "B2GP-PLYP-D3(BJ)": 10.71, "CCSD(T)": 10.61}], "agreement": {"margin": 0.05, "all methods": {"on_each_member's_sign": {"agree": 5, "disagree": 0}, "on_each_pair's_order": {"agree": 9, "disagree": 0, "too_close_to_tell": 1}}, "PBE0-D3(BJ) against ωB97M-V": {"on_each_member's_sign": {"agree": 5, "disagree": 0}, "on_each_pair's_order": {"agree": 9, "disagree": 0, "too_close_to_tell": 1}, "mean_difference": 0.232, "mean_absolute_difference_as_percent_of_the_mean_size": 1.9, "mean_absolute_difference_in_changes_between_members_as_percent_of_their_mean_size": 13.0}, "r²SCAN-D4 against ωB97M-V": {"on_each_member's_sign": {"agree": 5, "disagree": 0}, "on_each_pair's_order": {"agree": 9, "disagree": 0, "too_close_to_tell": 1}, "mean_difference": 0.29, "mean_absolute_difference_as_percent_of_the_mean_size": 2.4, "mean_absolute_difference_in_changes_between_members_as_percent_of_their_mean_size": 9.8}, "B2GP-PLYP-D3(BJ) against ωB97M-V": {"on_each_member's_sign": {"agree": 5, "disagree": 0}, "on_each_pair's_order": {"agree": 9, "disagree": 0, "too_close_to_tell": 1}, "mean_difference": -0.046, "mean_absolute_difference_as_percent_of_the_mean_size": 0.8, "mean_absolute_difference_in_changes_between_members_as_percent_of_their_mean_size": 9.2}, "CCSD(T) against ωB97M-V": {"on_each_member's_sign": {"agree": 5, "disagree": 0}, "on_each_pair's_order": {"agree": 9, "disagree": 0, "too_close_to_tell": 1}, "mean_difference": -0.104, "mean_absolute_difference_as_percent_of_the_mean_size": 0.9, "mean_absolute_difference_in_changes_between_members_as_percent_of_their_mean_size": 7.0}}}, {"quantity": "the threshold at 0 K of dissociative attachment, with the electron on what remains, in eV", "methods_and_checks": ["A threshold is the least energy that an electron has to bring for the parts at rest, with no barrier or resonance calculated, and a negative one means that the step gives out energy. Single points in PySCF, in a triple-zeta basis with diffuse functions (quadruple zeta for CCSD(T)), on ωB97X-D3(BJ) structures, with a shared spin–orbit shift and, unless the value is vertical, zero-point energy. A member may never have been made. Each ion has the lowest form that any start reached. Other isomers weren't searched for, and may lie lower. Thresholds of attachment aren't checked against measurements."], "members": [{"member": "e⁻ + CHBr → CBr⁻ + H (X = H)", "note": "The methods disagree on the spin of CHBr: the triplet is lower in PBE0-D3(BJ), by up to 0.05 eV. The relaxed CHBr is taken as the singlet in every method. In the reference determinant of CCSD(T), CHBr is a mixture of spins (⟨S²⟩ is 0.43, against 0.00 for a pure singlet), which makes CCSD(T) less sure.", "ωB97M-V": 1.99, "PBE0-D3(BJ)": 1.74, "r²SCAN-D4": 1.79, "B2GP-PLYP-D3(BJ)": 1.86, "CCSD(T)": 1.92}, {"member": "e⁻ + CFBr → CBr⁻ + F (X = F)", "ωB97M-V": 3.62, "PBE0-D3(BJ)": 3.4, "r²SCAN-D4": 3.37, "B2GP-PLYP-D3(BJ)": 3.42, "CCSD(T)": 3.48}, {"member": "e⁻ + CClBr → CBr⁻ + Cl (X = Cl)", "ωB97M-V": 1.97, "PBE0-D3(BJ)": 1.88, "r²SCAN-D4": 1.8, "B2GP-PLYP-D3(BJ)": 1.82, "CCSD(T)": 1.88}, {"member": "e⁻ + CBr2 → CBr⁻ + Br (X = Br)", "ωB97M-V": 1.18, "PBE0-D3(BJ)": 1.2, "r²SCAN-D4": 1.15, "B2GP-PLYP-D3(BJ)": 1.16, "CCSD(T)": 1.19}, {"member": "e⁻ + CBrI → CBr⁻ + I (X = I)", "ωB97M-V": 0.46, "PBE0-D3(BJ)": 0.55, "r²SCAN-D4": 0.47, "B2GP-PLYP-D3(BJ)": 0.53, "CCSD(T)": 0.53}], "agreement": {"margin": 0.05, "all methods": {"on_each_member's_sign": {"agree": 5, "disagree": 0}, "on_each_pair's_order": {"agree": 9, "disagree": 0, "too_close_to_tell": 1}}, "PBE0-D3(BJ) against ωB97M-V": {"on_each_member's_sign": {"agree": 5, "disagree": 0}, "on_each_pair's_order": {"agree": 9, "disagree": 0, "too_close_to_tell": 1}, "mean_difference": -0.09, "mean_absolute_difference_as_percent_of_the_mean_size": 7.3, "mean_absolute_difference_in_changes_between_members_as_percent_of_their_mean_size": 12.9}, "r²SCAN-D4 against ωB97M-V": {"on_each_member's_sign": {"agree": 5, "disagree": 0}, "on_each_pair's_order": {"agree": 9, "disagree": 0, "too_close_to_tell": 1}, "mean_difference": -0.128, "mean_absolute_difference_as_percent_of_the_mean_size": 7.2, "mean_absolute_difference_in_changes_between_members_as_percent_of_their_mean_size": 9.7}, "B2GP-PLYP-D3(BJ) against ωB97M-V": {"on_each_member's_sign": {"agree": 5, "disagree": 0}, "on_each_pair's_order": {"agree": 9, "disagree": 0, "too_close_to_tell": 1}, "mean_difference": -0.086, "mean_absolute_difference_as_percent_of_the_mean_size": 6.2, "mean_absolute_difference_in_changes_between_members_as_percent_of_their_mean_size": 9.4}, "CCSD(T) against ωB97M-V": {"on_each_member's_sign": {"agree": 5, "disagree": 0}, "on_each_pair's_order": {"agree": 9, "disagree": 0, "too_close_to_tell": 1}, "mean_difference": -0.044, "mean_absolute_difference_as_percent_of_the_mean_size": 4.1, "mean_absolute_difference_in_changes_between_members_as_percent_of_their_mean_size": 7.3}}}]}